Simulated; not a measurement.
{"material": "ZrO2 with Ga on 6.25% of the cation sites and compensating vacancies on 1.56% of the O sites, as a (111) film at +1% biaxial strain", "series": ["Fluorite oxides with 2 Ga on cation sites and 1 anion vacancy, in a cell of 32 formula units, as a (111) film at +1% strain: the host changes", "ZrO2 with 2 X on cation sites and 1 anion vacancy, in a cell of 32 formula units, as a (111) film at +1% strain: the element X changes", "ZrO2 with 2 Ga on cation sites and 1 anion vacancy, in a cell of 32 formula units, as a (111) film: the strain changes"], "method": "Plane-wave PAW DFT in our DFT code, with static nuclei, in a neutral periodic cell of 32 formula units, Zr30Ga2O63. Structures were searched with the learned potential PET-MAD, which also proposed the steps, and relaxed on r²SCAN+rVV10's forces at the k-point (¼, ¼, ¼). Values in r²SCAN, PBEsol and LDA are each relaxed again in that functional, on its own lattice, and HSE06's are single points on the r²SCAN+rVV10 structures. Energies, gaps and charges are taken on four k-points that include Γ, after a search for lower electronic states, which also tries spin in the main method, and in the others if the gap is narrow. A gap is between the last filled and the first empty level there, a defect's included. The smooth cutoff is centred at 570 eV, or 510 eV in HSE06. The film is a bulk cell with no surfaces, whose plane is held at this strain from the same composition's stress-free polar phase (positive is tensile). It can stretch and shear out of that plane. The polar phase's long axis is a, its polar and spacer layers alternate along b, and its polar axis is c. Space groups are those of the pure oxides. The starting state was tested for a plateau by relaxing its atoms further, towards 0.001 eV/Å, and then its cell if they moved, and any fall of over 0.5 meV per formula unit was kept. The reversed states and any minimum on a route weren't tested so. The cations are in one fixed quasi-random arrangement. Coordinations are Hoppe's effective ones, with their weighted bond lengths. The dopants' and vacancies' sites aren't searched again in the reversed state, so it can differ in energy. Uniform reversal is a climbing elastic band on which the rows of anions along c are held in step, as is the ions' net shift along a and b. The atoms are otherwise free. A barrier is its top over the starting state. That top wasn't tested for a second unstable direction, so a lower way may lie beside it. The polarisation is half the charge that a reversal moves along c, by Berry phases. Those phases, and the images' and the reversed state's energies, are at (¼, ¼, ¼). The steepest slope is the field along c at which the band's own path would run downhill throughout. Nothing is relaxed in a field, so it only estimates the intrinsic coercive field. Real films switch by nuclei and moving walls, at lower fields. The free path holds no atoms, and its barrier depends on the cell's size. It was searched with PET-MAD, on which its way between the saddles rests. The other methods have only the saddle that is highest in the main one.", "known_errors": ["The checks against measurements give mean differences, for r²SCAN+rVV10 unless another method is named. Our marks were set beforehand. A value's is in brackets, and changes between compositions or stresses have to be within 50% of their size, with 80% going the right way.", "The polarisation by the tetragonal route, against spontaneous ones inferred from Y-doped HfO2 films: 12% off on 3 values (mark 20%). This met our marks.", "That polarisation, against √3 times the remanent one of (111) HfO2 films with Ce, Y or Zr: 2.1 times as large on 5 values (mark 20%); the changes are 46% off; 2 of 2 go the right way. This missed our marks. A remanent value counts only the part of a film that is polar and switches.", "The steepest slope of a uniform reversal's energy against its polarisation, on the route where it's least, against the coercive fields along c of (111) HfO2 films with Ce, Y or Zr: 7.7 times as large on 5 values (mark 50%). This missed our marks. Films switch by nuclei and moving walls.", "Barriers have no measured values. Other dopants weren't checked, nor the effects of vacancies or strain.", "VASP's r²SCAN+rVV10 differs by 4% on 22 barriers (of 74 meV per formula unit on average).", "In undoped crystals, on 24 barriers (of 106 meV per formula unit on average), the differences from the RPA are 5% for r²SCAN+rVV10, 7% for r²SCAN, 5% for PBEsol, 9% for LDA and 12% for HSE06.", "The free path is searched twice, the second time harder, and the lower sound one is kept. ", "Our DFT code warns that the Berry phases' mesh is coarse, but 2×2×4 k-points changed 15 polarisations by 0.3% at most.", "Another quasi-random arrangement of the dopants changed 48 uniform barriers by 11% on average, and 37 meV per formula unit at most."], "starting_state": {"r²SCAN+rVV10": {"a_b_c_A": [5.289, 5.064, 5.086], "angles_deg": [90.9, 90.7, 90.7], "volume_per_cation_site_A3": 34.04, "by_element": {"Ga": {"coordination": 4.9, "bond_A": 1.965, "bader_charge_e": 2.0}, "Zr": {"coordination": 6.5, "bond_A": 2.142, "bader_charge_e": 2.69}, "O": {"coordination": 3.3, "bond_A": 2.131, "bader_charge_e": -1.34}}, "mean_anion_shifts_from_fluorite_A": {"tetragonal_along_a": 0.358, "polar_along_c": 0.233, "antipolar_along_c": 0.237}, "mean_stress_in_the_plane_GPa": 2.5}, "gap_eV": {"r²SCAN+rVV10": 3.98, "HSE06": 5.1}}, "uniform_reversal": {"by the tetragonal structure": {"motion": "The threefold oxygens go back through their fluorite sites, and the same layers end polar.", "no_band_to_a_reversed_state": "In r²SCAN+rVV10 the reversed state relaxed to a structure nearer to the tetragonal phase. It ended 0.17 Å rms from the pure tetragonal phase, with 0 atoms over 0.7 Å from its sites, and 8% of the way to the antipolar phase.", "barrier_to_the_tetragonal_phase_meV_per_formula_unit": {"r²SCAN+rVV10": 12.1, "HSE06": 12.7}, "r²SCAN+rVV10": {"tetragonal_minimum": "yes", "anions'_mean_travel_against_the_cations_A": 0.224, "effective_charge_of_an_anion_over_that_travel_e": -1.98, "images": {"charge_switched_uC_per_cm2": [0.0, 5.6, 11.7, 18.8, 25.2, 32.8, 41.1], "energy_meV_per_formula_unit": [0.0, 3.1, 8.9, 12.1, 9.8, 3.7, 0.3], "largest_force_left_eV_per_A": 0.03}}, "top": {"r²SCAN+rVV10": {"a_b_c_A": [5.261, 5.083, 5.091], "angles_deg": [90.6, 91.0, 90.8], "volume_per_cation_site_A3": 34.03, "by_element": {"Ga": {"coordination": 4.1, "bond_A": 1.911, "bader_charge_e": 1.99}, "Zr": {"coordination": 6.2, "bond_A": 2.135, "bader_charge_e": 2.69}, "O": {"coordination": 3.1, "bond_A": 2.12, "bader_charge_e": -1.34}}, "mean_anion_shifts_from_fluorite_A": {"tetragonal_along_a": 0.324, "polar_along_c": 0.125, "antipolar_along_c": 0.112}, "mean_stress_in_the_plane_GPa": 2.4}, "gap_eV": {"r²SCAN+rVV10": 4.18, "HSE06": 5.3}}}, "with the layers changing roles": {"motion": "The spacer layers turn polar as the polar ones turn into spacers. Halfway is the Pbcn structure, or the tetragonal one where the antipolar shift vanishes.", "barrier_meV_per_formula_unit": {"r²SCAN+rVV10": 29.1, "r²SCAN": 26.4, "PBEsol": 30.5, "HSE06": 27.2}, "polarisation_uC_per_cm2": {"r²SCAN+rVV10": 40.8, "r²SCAN": 38.2, "PBEsol": 42.5, "LDA": 44.5}, "steepest_slope_as_a_field_there_and_back_MV_per_cm": {"r²SCAN+rVV10": [4.6, 2.4], "r²SCAN": [4.5, 2.0], "PBEsol": [4.9, 2.9], "LDA": [6.7, 3.7]}, "reversed_state's_energy_meV_per_formula_unit": {"r²SCAN+rVV10": 24.1, "r²SCAN": 22.7, "PBEsol": 24.1, "LDA": 27.1}, "antipolar_shift_near_halfway_A": {"r²SCAN+rVV10": 0.04, "r²SCAN": 0.04, "PBEsol": 0.04, "LDA": 0.04}, "r²SCAN+rVV10": {"polarisation_normal_to_the_film_uC_per_cm2": 23.5, "anions'_mean_travel_against_the_cations_A": 0.449, "effective_charge_of_an_anion_over_that_travel_e": -1.96, "images": {"charge_switched_uC_per_cm2": [0.0, 5.2, 10.3, 15.2, 18.7, 21.9, 26.1, 32.4, 44.3, 56.4, 67.6, 74.6, 81.7], "energy_meV_per_formula_unit": [0.0, 2.4, 7.1, 11.2, 13.0, 13.4, 12.6, 10.1, 11.8, 22.7, 29.1, 26.8, 24.1], "largest_force_left_eV_per_A": 0.03}}, "top": {"r²SCAN+rVV10": {"a_b_c_A": [5.285, 5.077, 5.094], "angles_deg": [90.7, 90.7, 90.6], "volume_per_cation_site_A3": 34.16, "by_element": {"Ga": {"coordination": 4.6, "bond_A": 1.951, "bader_charge_e": 2.0}, "Zr": {"coordination": 6.2, "bond_A": 2.131, "bader_charge_e": 2.69}, "O": {"coordination": 3.1, "bond_A": 2.12, "bader_charge_e": -1.34}}, "mean_anion_shifts_from_fluorite_A": {"tetragonal_along_a": 0.34, "polar_along_c": -0.133, "antipolar_along_c": 0.146}, "mean_stress_in_the_plane_GPa": 2.3}, "gap_eV": {"r²SCAN+rVV10": 4.09, "HSE06": 5.2}}}, "across the cation planes": {"motion": "The threefold oxygens go on through a plane of cations, by the Pbcm structure. That moves charge the opposite way to the other two routes.", "barrier_meV_per_formula_unit": {"r²SCAN+rVV10": 138.0, "r²SCAN": 150.3, "PBEsol": 137.7, "LDA": 136.0, "HSE06": 168.6}, "polarisation_uC_per_cm2": {"r²SCAN+rVV10": 73.1, "r²SCAN": 74.6, "PBEsol": 72.1, "LDA": 72.1}, "steepest_slope_as_a_field_there_and_back_MV_per_cm": {"r²SCAN+rVV10": [14.5, 13.8], "r²SCAN": [15.2, 14.4], "PBEsol": [14.6, 14.4], "LDA": [15.4, 15.4]}, "reversed_state's_energy_meV_per_formula_unit": {"r²SCAN+rVV10": 12.3, "r²SCAN": 11.7, "PBEsol": 11.3, "LDA": 12.3}, "r²SCAN+rVV10": {"polarisation_normal_to_the_film_uC_per_cm2": 42.1, "anions'_mean_travel_against_the_cations_A": 0.785, "effective_charge_of_an_anion_over_that_travel_e": -2.01, "images": {"charge_switched_uC_per_cm2": [0.0, 7.9, 18.6, 34.3, 53.8, 75.8, 95.8, 112.1, 126.4, 137.9, 146.3], "energy_meV_per_formula_unit": [0.0, 7.1, 34.5, 77.4, 118.2, 137.7, 124.4, 90.0, 49.6, 20.3, 12.3], "largest_force_left_eV_per_A": 0.06}}, "top": {"r²SCAN+rVV10": {"a_b_c_A": [5.294, 5.009, 5.057], "angles_deg": [91.9, 91.0, 91.2], "volume_per_cation_site_A3": 33.5, "by_element": {"Ga": {"coordination": 4.8, "bond_A": 1.972, "bader_charge_e": 1.98}, "Zr": {"coordination": 6.2, "bond_A": 2.137, "bader_charge_e": 2.67}, "O": {"coordination": 3.1, "bond_A": 2.113, "bader_charge_e": -1.34}}, "mean_anion_shifts_from_fluorite_A": {"tetragonal_along_a": 0.362, "polar_along_c": 0.637, "antipolar_along_c": 0.635}, "mean_stress_in_the_plane_GPa": 4.8}, "gap_eV": {"r²SCAN+rVV10": 3.82, "HSE06": 4.92}}}}, "easiest_uniform_route": {"r²SCAN+rVV10": "with the layers changing roles", "r²SCAN": "with the layers changing roles", "PBEsol": "with the layers changing roles", "HSE06": "with the layers changing roles"}, "lowest_free_path_found": {"search": "PET-MAD relaxed 8 paths, towards 2 reversed states. The one that was kept, by its r²SCAN+rVV10 top, began as the route with the layers changing roles, taken as a moving front. It has 2 high summits in PET-MAD, of which r²SCAN+rVV10 refined 1.", "barrier_meV_per_formula_unit": {"r²SCAN+rVV10": 24.6, "r²SCAN": 22.9, "PBEsol": 24.8, "LDA": 27.5, "HSE06": 22.4}, "r²SCAN+rVV10": {"barrier_eV_per_cell": 0.79, "barrier_over_the_lowest_uniform_one": 0.85, "rows_of_oxygen_at_the_top": {"under a fifth of the way": 0, "on their way": 1, "over four fifths of the way": 15}}, "top": {"r²SCAN+rVV10": {"a_b_c_A": [5.296, 5.069, 5.094], "angles_deg": [90.8, 90.6, 90.5], "volume_per_cation_site_A3": 34.18, "by_element": {"Ga": {"coordination": 4.7, "bond_A": 1.959, "bader_charge_e": 2.0}, "Zr": {"coordination": 6.3, "bond_A": 2.136, "bader_charge_e": 2.69}, "O": {"coordination": 3.2, "bond_A": 2.127, "bader_charge_e": -1.34}}, "mean_anion_shifts_from_fluorite_A": {"tetragonal_along_a": 0.359, "polar_along_c": -0.193, "antipolar_along_c": 0.21}, "mean_stress_in_the_plane_GPa": 2.5}, "gap_eV": {"r²SCAN+rVV10": 3.92, "HSE06": 5.02}}}, "changes": {"from": "ZrO2 with Ga on 6.25% of the cation sites and compensating vacancies on 1.56% of the O sites, as a (111) film at 0% biaxial strain", "the barrier to uniform reversal with the layers changing roles, in meV per formula unit": {"r²SCAN+rVV10": 1.4, "r²SCAN": 0.8, "PBEsol": 0.5, "HSE06": 1.2, "methods_agree_on_the_sign": "too close to tell"}, "the barrier to uniform reversal across the cation planes, in meV per formula unit": {"r²SCAN+rVV10": 10.4, "r²SCAN": 9.8, "PBEsol": 9.1, "LDA": 10.1, "HSE06": 9.5, "methods_agree_on_the_sign": "yes"}, "the barrier on the lowest free path found, in meV per formula unit": {"r²SCAN+rVV10": 1.2, "r²SCAN": 1.6, "PBEsol": 1.0, "LDA": 1.7, "HSE06": 1.6, "methods_agree_on_the_sign": "too close to tell"}, "the polarisation that reverses across the cation planes, in μC/cm²": {"r²SCAN+rVV10": 1.4, "r²SCAN": 1.5, "PBEsol": 1.3, "LDA": 0.9, "methods_agree_on_the_sign": "yes"}}, "r²SCAN+rVV10_structure_at_the_top_with_the_layers_changing_roles": {"cell_A": [[10.569, -0.05, -0.071], [-0.058, 10.153, -0.071], [-0.058, -0.05, 10.187]], "fractional_positions": {"Ga": "0.0083 0.0080 0.0166; 0.2324 0.4991 0.2698", "Zr": "0.0123 0.9947 0.5313; 0.9937 0.2453 0.2643; 0.9908 0.2529 0.7787; 0.0103 0.5003 0.0254; 0.0144 0.4974 0.5195; 0.9920 0.7597 0.2690; 0.9768 0.7575 0.7745; 0.2370 0.0033 0.2675; 0.2590 0.0159 0.7516; 0.2570 0.2670 0.0360; 0.2607 0.2625 0.5161; 0.2421 0.4944 0.7721; 0.2586 0.7453 0.0292; 0.2608 0.7372 0.5044; 0.5013 0.9947 0.0293; 0.5081 0.9882 0.5263; 0.4960 0.2512 0.2787; 0.4867 0.2585 0.7846; 0.5120 0.4970 0.0305; 0.5166 0.4936 0.5261; 0.4950 0.7471 0.2757; 0.4819 0.7550 0.7772; 0.7395 0.9931 0.2766; 0.7345 0.9931 0.7780; 0.7560 0.2472 0.0255; 0.7627 0.2499 0.5267; 0.7481 0.4911 0.2755; 0.7384 0.4892 0.7773; 0.7557 0.7558 0.0273; 0.7607 0.7498 0.5223", "O": "0.1581 0.1243 0.1319; 0.0806 0.1081 0.3739; 0.1675 0.1123 0.6107; 0.0831 0.0905 0.8685; 0.1003 0.3697 0.1458; 0.1588 0.3789 0.3939; 0.1047 0.3640 0.6480; 0.1413 0.3731 0.8991; 0.1683 0.6081 0.1330; 0.0883 0.6216 0.3783; 0.1718 0.6042 0.6202; 0.0901 0.6402 0.8873; 0.0985 0.8702 0.1084; 0.1476 0.8672 0.3891; 0.1056 0.8757 0.6752; 0.4100 0.1464 0.1220; 0.3355 0.1316 0.3772; 0.4108 0.1256 0.6392; 0.3270 0.1575 0.8751; 0.3517 0.3950 0.1659; 0.4134 0.3602 0.4184; 0.3557 0.3791 0.6571; 0.3911 0.3915 0.9072; 0.4183 0.6526 0.1105; 0.3397 0.6195 0.3657; 0.4202 0.6369 0.6211; 0.3296 0.6467 0.8687; 0.3504 0.8872 0.1487; 0.3991 0.8679 0.3983; 0.3531 0.8754 0.6399; 0.3729 0.8912 0.8956; 0.6599 0.1056 0.1247; 0.5807 0.1005 0.3737; 0.6691 0.0990 0.6188; 0.5763 0.1034 0.8738; 0.6046 0.3633 0.1505; 0.6557 0.3627 0.3988; 0.6053 0.3579 0.6514; 0.6404 0.3624 0.9025; 0.6670 0.6065 0.1241; 0.5898 0.6028 0.3720; 0.6765 0.5982 0.6180; 0.5775 0.6023 0.8669; 0.5988 0.8646 0.1482; 0.6469 0.8608 0.3988; 0.6023 0.8582 0.6496; 0.6348 0.8627 0.9007; 0.9120 0.1287 0.1129; 0.8317 0.1435 0.3676; 0.9208 0.1421 0.6201; 0.8252 0.1517 0.8612; 0.8539 0.3758 0.1471; 0.9051 0.3814 0.3946; 0.8565 0.3830 0.6499; 0.8943 0.3893 0.8979; 0.9141 0.6368 0.1236; 0.8399 0.6414 0.3709; 0.9219 0.6446 0.6200; 0.8284 0.6460 0.8698; 0.8447 0.8700 0.1619; 0.8991 0.8840 0.4025; 0.8513 0.8837 0.6512; 0.8957 0.8933 0.9080"}}, "run_times": ["tighter r²SCAN+rVV10 relaxations of the phases in our DFT code, 6 runs (95 atoms): 51 to 76 s each on 8 vCPUs (AMD EPYC, AMD EPYC 9755, Intel Xeon 6975P-C).", "one route's r²SCAN+rVV10 relaxations and elastic bands in our DFT code, with starts and steps from PET-MAD, 3 runs (95 atoms): 638 to 1,206 s each on 8 vCPUs (AMD EPYC 9755, Intel Xeon 6975P-C).", "a search for paths with PET-MAD, and its r²SCAN+rVV10 saddles in our DFT code, 2 runs (95 atoms): 983 to 999 s each on 16 vCPUs (Intel Xeon 6975P-C).", "r²SCAN+rVV10 single points in our DFT code, with a search for lower electronic states and Bader charges (95 atoms): 1,741 s on 8 vCPUs (AMD EPYC 9755).", "the phases, bands and saddle relaxed again in r²SCAN, in our DFT code, with steps from PET-MAD (95 atoms): 1,184 s on 8 vCPUs (AMD EPYC 9755).", "tighter r²SCAN relaxations of the phases in our DFT code (95 atoms): 227 s on 8 vCPUs (AMD EPYC 9755).", "r²SCAN single points in our DFT code, with a search for lower electronic states (95 atoms): 794 s on 8 vCPUs (AMD EPYC 9755).", "the phases, bands and saddle relaxed again in PBEsol, in our DFT code, with steps from PET-MAD (95 atoms): 676 s on 8 vCPUs (AMD EPYC 9755).", "tighter PBEsol relaxations of the phases in our DFT code (95 atoms): 227 s on 8 vCPUs (AMD EPYC 9755).", "PBEsol single points in our DFT code, with a search for lower electronic states (95 atoms): 195 s on 8 vCPUs (AMD EPYC 9755).", "the phases, bands and saddle relaxed again in LDA, in our DFT code, with steps from PET-MAD (95 atoms): 1,020 s on 8 vCPUs (AMD EPYC 9755).", "tighter LDA relaxations of the phases in our DFT code (95 atoms): 200 s on 8 vCPUs (AMD EPYC 9755).", "LDA single points in our DFT code, with a search for lower electronic states (95 atoms): 118 s on 8 vCPUs (AMD EPYC 9755).", "HSE06 single points in our DFT code, with a search for lower electronic states, 2 runs (95 atoms): 12 to 58 s each on one H100.", "r²SCAN+rVV10 single points in our DFT code, with a search for lower electronic states and Berry phases (95 atoms): 1,966 s on 8 vCPUs (Intel Xeon 6975P-C).", "r²SCAN single points in our DFT code, with a search for lower electronic states and Berry phases (95 atoms): 1,339 s on 8 vCPUs (AMD EPYC 9755).", "PBEsol single points in our DFT code, with a search for lower electronic states and Berry phases (95 atoms): 331 s on 8 vCPUs (AMD EPYC 9755).", "LDA single points in our DFT code, with a search for lower electronic states and Berry phases (95 atoms): 308 s on 8 vCPUs (AMD EPYC 9755)."]}